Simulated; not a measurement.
{"step": "SiBrI* → SiBr* + I*", "face": "ScSi(010)", "about": "Part of a network of reactions for the thermal atomic layer deposition of ScSi on itself. The slab was cut from the crystal at rev-vdW-DF2's lattice (a = 3.975, b = 9.870, c = 3.658 Å), and is 7.6 Å thick, with its lowest 50% of atoms held and Sc and Si outermost. In rev-vdW-DF2 it had the lowest surface energy of 26 endings of 9 low-index faces that aren't polar, each in its smallest cell, at chemical potentials midway between those of the film's equilibria with its two neighbouring solids. In rev-vdW-DF2's tests of this slab with Cl, CO and an adatom, a finer k-mesh than the energies' moved an energy of adsorption by up to 0.01 eV (0.6%), a wider cell (where the site was the same) by 0.007 eV (0.3%), and more held layers by 0.02 eV (1.1%), where the percentages are of those energies' mean size. Its low work function can bring the program's warning of density in the vacuum, but 7.5 Å more vacuum moved the energies of HN(CH₃)₂, CH₃ and Br by at most 0.001 eV (0.1% of their binding).", "method": "Plane-wave PAW DFT in our DFT code. rev-vdW-DF2 made the structures and vibrations, from starts that learned potentials proposed, and r²SCAN+rVV10, optB88-vdW and RPBE are single points on those structures. optB88-vdW is close kin to rev-vdW-DF2, so their agreement shows little, and RPBE has no dispersion, so it binds large fragments too weakly. A star marks what is adsorbed. Each fragment is alone in its cell on a clean face, where a film that grows is crowded and rough. Energies are electronic, with no zero-point energy unless they say so. The slab is Sc32Si32, with its lowest 32 atoms held, in a cell of 1.16 nm² by 25 Å, with a dipole correction. Its k-mesh is 2×2 shifted for structures and 3×3 for energies, which are extrapolated from a Gaussian smearing of 0.2 eV. Each energy had a search for lower electronic states. rev-vdW-DF2's also tested for a magnet, and the other methods have spin only where it found one. Wavenumbers are with the slab held still, so by the reduced mass the stretch of a bond to one of its atoms is too low, by up to about half where that atom is much the lighter. Reactants and products are each at their lowest found, and apart, from runs that aren't among those timed here. Atoms count as bonded within 1.22 times the sum of their covalent radii plus 0.1 Å, and hollows of different stacking aren't told apart.", "search": "The learned potential PET-MAD began 18 scans and 40 guesses with the bonds half made, and refined the lowest, which it also tried at 24 other places. Another learned potential climbed from 32 copies of the lowest tops. DFT tried 1 of the lowest paths, and a lower one may exist. Moves between sites and conformers are taken to be faster than the step. One calculator jumped between all these structures, which is the likely cause of any warning on its trajectory's energy.", "known_errors": ["Against 15 barriers of small molecules on Ru, Rh, Ir and NiAl, derived from measurements (three are those of functionals that match molecular beams, one of them RPBE), the mean absolute error was 0.41 eV (46% of the mean size) in rev-vdW-DF2, 0.50 (55%) in r²SCAN+rVV10, 0.35 (39%) in optB88-vdW and 0.16 (18%) in RPBE. On average rev-vdW-DF2 put the 7 from the gas 0.56 eV (77%) too low, the 5 splittings on the surface 0.29 eV (31%) too low and the 3 recombinations 0.28 eV (22%) too high. In rev-vdW-DF2, 29 differences between them of over 0.2 eV (0.87 on average) were 58% off, and 86% had the right sign. So rev-vdW-DF2 missed our pass mark (0.2 eV and 25%, with differences under 50% off and 85% right in sign). RPBE met it. Trends between faces are barely tested. No measured case had a halogen, a precursor or a large ligand, or was on Mo or a silicide.", "A random 162 steps were searched again on PET-MAD alone, about three times as hard and from another seed. In rev-vdW-DF2 its top was over 0.1 eV lower (about 14% of a typical barrier) in 24, and that much higher in 11. Only 10 of the lower ones were converged saddles that lead to the products, and those were at most 0.5 eV lower.", "As a test of the program alone, VASP made r²SCAN+rVV10 single points on the same structures for 1099 steps of smaller fragments without spin. Its barriers differed from our DFT code's by a mean 0.004 eV (0.6% of their mean size), and by at most 0.03."], "outcome": "In DFT a rough band between a minimum of the reactants and one of the products showed no saddle above both, so the top is the highest minimum on it.", "top_above_the_reactants_eV": {"rev-vdW-DF2": 0.17, "r²SCAN+rVV10": 0.2, "optB88-vdW": 0.16, "RPBE": 0.14, "range": "0.06 eV, 36% of their mean size (0.04 eV without RPBE)"}, "reaction_energy_eV": {"rev-vdW-DF2": -1.62, "r²SCAN+rVV10": -1.74, "optB88-vdW": -1.67, "RPBE": -1.48, "range": "0.26 eV, 16% of their mean size (0.12 eV without RPBE)", "signs": "agree"}, "rates": {"about": "By transition-state theory, at kT/h over the highest in free energy of the top and the two sides, with no tunnelling, diffusion or count of equivalent paths. Where two fragments meet, a constant is per site, and is to be multiplied by both coverages. The adsorbate's atoms vibrate harmonically on a rigid slab, with imaginary modes and those under 50 cm⁻¹ raised to that, which understates the entropy of what is loosely bound.", "°C": [200, 300, 400], "forward": {"rev-vdW-DF2_zero_point_change_to_the_top_eV": 0.0, "rev-vdW-DF2_prefactor_over_the_top_at_300_°C_per_s": "1.7e+13", "log10_rate_constant_per_s": {"rev-vdW-DF2": [11.4, 11.8, 12.1], "r²SCAN+rVV10": [11.1, 11.5, 11.8], "optB88-vdW": [11.5, 11.8, 12.1], "RPBE": [11.7, 12.0, 12.3], "range": [0.6, 0.5, 0.5], "range_without_RPBE": [0.4, 0.3, 0.3]}}, "backward": {"rev-vdW-DF2_zero_point_change_to_the_top_eV": 0.0, "rev-vdW-DF2_prefactor_over_the_top_at_300_°C_per_s": "1.8e+13", "log10_rate_constant_per_s": {"rev-vdW-DF2": [-5.8, -2.4, 0.0], "r²SCAN+rVV10": [-7.4, -3.7, -1.1], "optB88-vdW": [-6.3, -2.8, -0.4], "RPBE": [-4.0, -0.9, 1.2], "range": [3.4, 2.8, 2.3], "range_without_RPBE": [1.6, 1.3, 1.1]}}}, "in_rev-vdW-DF2": {"apart": {"SiBrI*": "Si to 2 Sc and 1 Si; I to 2 Sc", "I*": "I to 2 Sc", "SiBr*": "Si to 2 Sc and 1 Si; Br to 2 Sc"}, "along_the_path": {"before": {"eV_against_the_top_on_the_structures_mesh": 0.0, "parting_Si2–I3_Å": 2.82, "bonded": "Si to 2 Sc and 1 Si; I to 2 Sc"}, "top": {"eV_against_the_top_on_the_structures_mesh": 0.0, "parting_Si2–I3_Å": 2.82, "bonded": "Si to 2 Sc and 1 Si; I to 2 Sc"}, "after": {"eV_against_the_top_on_the_structures_mesh": -2.29, "parting_Si2–I3_Å": 5.59, "bonded": "Br to 2 Sc; Si to 4 Sc and 1 Si; I to 2 Sc"}}, "at_the_top": {"bonds_to_the_slab_Å": {"Si2–Si(s)": [2.61], "Si2–Sc(s)": [2.74, 2.74], "I3–Sc(s)": [3.08, 3.1]}, "own_bonds_Å": {"Br1–Si2": 2.4, "Si2–I3": 2.82}, "bader_charge_e": -1.27, "bader_charges_e": {"Br1": -0.64, "Si2": -0.06, "I3": -0.58}, "work_function_eV": {"clean": 2.93, "with_it": 4.37}, "d_band_centre_of_the_bonded_atoms_when_clean_eV": 1.38, "largest_move_of_a_slab_atom_Å": 0.21, "wavenumbers_cm-1": "7i 24 45 50 76 93 183 201 298", "structure_Å": "Br1 0.00 0.00 3.90; Si2 -0.92 -0.73 1.81; I3 -2.75 -2.72 2.62; Si(s) -1.59 -1.45 -0.61; Sc(s) 1.08 -1.46 0.08; Sc(s) -1.81 1.21 0.09; Sc(s) -4.16 -1.48 0.16; Sc(s) -1.40 -4.01 0.16"}}, "notes": ["Past the top further bonds part, to give Br* + I* + Si*, so the path doesn't end at the equation's products, and any backward rate follows only from detailed balance."], "run_times": ["a search for a fragment's poses with the learned potential PET-MAD (67 atoms): 507 s on 16 vCPUs (AMD EPYC).", "a search for a step's saddles with the learned potential PET-MAD (67 atoms): 984 s on 16 vCPUs (AMD EPYC).", "rev-vdW-DF2 search for a saddle and its ends in our DFT code, with the learned potential PET-MAD choosing the steps, 2 runs (67 atoms): 542 to 812 s each on 16 vCPUs (AMD EPYC).", "rev-vdW-DF2 relaxation of a slab in our DFT code (64 atoms): 66 s on 16 vCPUs (Intel Xeon).", "rev-vdW-DF2 single point on a slab in our DFT code, with a search for lower electronic states, 3 runs (64 to 67 atoms): 26 to 242 s each on 16 vCPUs (AMD EPYC, Intel Xeon).", "r²SCAN+rVV10 single point on a slab in our DFT code, with a search for lower electronic states, 2 runs (64 to 67 atoms): 99 to 138 s each on 16 vCPUs (AMD EPYC, Intel Xeon).", "optB88-vdW single point on a slab in our DFT code, with a search for lower electronic states, 2 runs (64 to 67 atoms): 34 to 37 s each on 16 vCPUs (AMD EPYC).", "RPBE single point on a slab in our DFT code, with a search for lower electronic states, 2 runs (64 to 67 atoms): 28 to 48 s each on 16 vCPUs (AMD EPYC, Intel Xeon).", "searches for saddles and their ends with a learned potential, and not DFT (67 atoms): 22 s on one shared H100.", "rev-vdW-DF2 force constants of an adsorbate by finite differences in our DFT code (67 atoms): 197 s on 16 vCPUs (AMD EPYC)."]}